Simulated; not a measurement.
{"formula": "Sr3Se2S", "space_group": "Immm", "property": "band gap", "method": {"name": "HSE06, without phonons or spin–orbit coupling, but for the values that name the coupling", "program": "dft", "known_error": "In our tests on 150 semiconductors to which it gave 1 to 4 eV, HSE06 missed the measured gap by 0.3 eV on average, and was up to about 1 eV too narrow in ionic ones."}, "notes": ["In our tests on 16 gaps under 4 eV, HSE06 with the coupling was 0.2 eV narrower than measured on average, and it can be 1 eV narrower in an ionic crystal.", "Coordinates of k are in the reciprocal axes of the conventional cell."], "structure": {"cell": {"a": 4.357, "b": 6.173, "c": 13.086}, "sites": [["Sr", "2a", 0, 0, 0], ["Sr", "4i", 0, 0, 0.3389], ["Se", "4j", 0.5, 0, 0.1677], ["S", "2d", 0.5, 0, 0.5]], "relaxed_in": "r²SCAN+rVV10", "starting_structure": "a calculated one from the Alexandria database"}, "values": {"band_gap_eV": 3.13, "gap_type": "indirect", "valence_top_at": "Γ", "conduction_bottom_at": "zone-boundary point k = (0.5, 0, 0.5)", "least_direct_gap_eV": 3.6, "least_direct_gap_at": "zone-boundary point k = (0, 0, 1)", "band_gap_with_spin_orbit_eV": 3.04}, "ground_state": {"method": "r²SCAN+rVV10", "program": "dft", "energy_above_hull_meV_per_atom": 7, "band_gap_eV": 2.63, "magnetic_order": "none"}, "notes_on_the_results": {"notes": ["The gap with spin–orbit coupling is HSE06's, less the 0.09 eV that the coupling takes from the gap in r²SCAN on this structure."]}, "run_times": {"this_property": ["HSE06 single point with band energies (6 atoms, 48 k-points, bands at 3 k-points): 14 s on 16 vCPUs (AMD EPYC).", "r²SCAN single point, 2 runs (6 atoms): 6 s (48 k-points) and 11 s (240 k-points) on 4 vCPUs (AMD EPYC).", "r²SCAN single point with band energies, 3 runs (6 atoms, 48 k-points): from 7 s (bands at 11 k-points) to 13 s (bands at 78 k-points) on 4 vCPUs (AMD EPYC), summing to 29 s.", "r²SCAN+SOC single point with band energies (6 atoms, 48 k-points, with a search for the band edges over many further k-points): 12 s on 16 vCPUs (AMD EPYC).", "Together these used 10 vCPU-minutes.", "Of these, the runs added for a study of the band edges with spin–orbit coupling (methods run: r²SCAN, r²SCAN+SOC) used 6.3 vCPU-minutes.", "A calculation may also rest on runs that weren't added for it."]}}